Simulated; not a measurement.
{"formula": "Mg3SeS2", "space_group": "Immm", "property": "point defect", "of": {"defect": "F on S's site"}, "method": {"name": "r²SCAN supercell at one k-point, searched from several starting structures in PBEsol, corrected for its size, and set against HSE06's band edges", "program": "VASP 6.6.1, with our DFT code for the band edges and the permittivity, and pydefect 0.10.1 for the correction", "known_error": "Twenty donors' levels were 0.15 eV from measured ones on average, but the seven deeper than 0.1 eV were 0.4 off and the worst 1.4; formation energies were 0.5 eV off for Schottky and Frenkel pairs, nearly all in halides, and a like calculation of neutral oxygen vacancies was 0.8 eV off."}, "notes": ["Charges from +1 to −1 were calculated, in a supercell of 54 atoms whose images lie 11.2 Å apart. There, at one mean-value k-point, away from Γ, VASP relaxed twelve defect structures with PBEsol, and then, with r²SCAN, the best at each charge that the defect held. A relaxation stops, often at its first step in the second functional, once it is predicted to gain under 4 meV more in the first or 8 meV in the second, and that gain is counted. One that runs out of steps may have up to 50 meV left. The size correction (after Kumagai and Oba) uses a static permittivity of 15.5 to 17.0 by axis.", "Aligned by the mean electrostatic potential, HSE06's valence-band top lies 0.37 eV below r²SCAN's, and its conduction-band bottom 0.08 eV below r²SCAN's, whose gap is 2.93 eV with the supercell's settings. Unless it is said below, a deep level stays put while those edges move, so its depth changes by that edge's shift.", "The remaining notes are on the crystal's structure and ground state.", "The gap in r²SCAN is typically 20 to 30% too narrow, by our tests."], "caution": "Some of these results are doubtful; see the notes after them.", "values": {"host_band_gap_eV": 3.22, "stable_charges": [1, 0], "further_charges_may_be_stable": true, "transition_levels": [{"charges": "+1/0", "above_valence_band_eV": null, "below_conduction_band_eV": null}], "formation_energy_with_fermi_level_at_valence_band_top_eV": {"+1": -1.33, "0": null, "-1": 5.27}, "formation_energy_with_fermi_level_in_mid_gap_eV": 0.28, "growth_for_these_energies": {"favours_the_defect": "most", "chemical_potentials_from_elements_at_0_K_eV": {"F": -5.75, "S": -3.35}, "in_equilibrium_with": ["the phases into which the crystal would decompose, in its place", "elemental Mg", "solid MgS from the Materials Project", "solid MgF₂ from the Materials Project"]}}, "structure": {"cell": {"a": 3.74, "b": 5.302, "c": 11.236}, "sites": [["Mg", "2a", 0, 0, 0], ["Mg", "4i", 0, 0, 0.3254], ["Se", "2d", 0.5, 0, 0.5], ["S", "4j", 0.5, 0, 0.1665]], "relaxed_in": "r²SCAN", "starting_structure": "a calculated one from the Alexandria database"}, "ground_state": {"method": "r²SCAN", "program": "our DFT code", "energy_above_hull_meV_per_atom": 15, "magnetic_order": "none"}, "notes_on_the_results": {"notes": ["The level (+1/0) isn't settled: at a charge of 0, the search for a trapped electron found only one that has at most a quarter of its orbital on any one atom, and whose depth this method can't give. It isn't known whether the defect can turn negative.", "At a charge of +1, it has 3 Mg at 2.12 to 2.19 Å, where S had 6 Mg at 2.59 to 2.65 Å (of which 3 Mg are now 3.39 to 3.42 Å away), and lies 0.8 Å off the site.", "At a charge of −1 it or the atoms near it can rearrange, but the best such structure that was found misses being stable by 0.17 eV where it comes nearest: it has 3 Mg at 2.01 to 2.06 Å, where S had 6 Mg at 2.59 to 2.65 Å (of which 3 Mg are now 3.25 to 3.28 Å away), and lies 1.1 Å off the site.", "These energies put the crystal 15 meV per atom above its competing phases of other formulas, which is within the functional's error, so it is taken as level with them, which narrows the chemical potentials' range or fixes them.", "These further numbers aren't settled. A state at a charge of 0 isn't counted, since a carrier might trap itself more deeply. If it is counted, then by r²SCAN's own states, at +1, 0 and −1, (+1/0) lies 0.05 eV inside the conduction band. At a charge of 0 the search for a trapped electron found one that is bound by 0.23 eV, but only 11% of it lies on its leading atom. The distortion that traps the electron costs 0.94 eV, so that its light would peak at 2.05 eV.", "These numbers aren't settled, and are only for information. With the Fermi level at the valence-band top, the formation energy came out at 1.87 eV or less at a charge of 0. A bound isn't a run's energy, but that of the next charge with a weakly bound carrier added.", "F₂ is taken as no richer than at 1000 K and 1 bar, and all else is at 0 K. With the Fermi level less than 1.33 eV above the valence-band top its energy is below zero, so it would form until it had pushed the Fermi level back.", "Only the nearest neighbours are listed, so longer bonds may be left out. HSE06 often makes so wide a gap too narrow, by a few tenths of an eV or, in the widest, by over 2 eV, so levels may lie further from one edge or both than is given, and one just inside the true gap may be missed. The edges' error also passes into the formation energies of charged states, and of those with a shallow or localised carrier."]}, "run_times": {"this_property": ["Our DFT code, r²SCAN single point (6 atoms, 72 k-points): 7 s on 4 vCPUs (AMD EPYC).", "Our DFT code, HSE06 single point with band energies (6 atoms, 72 k-points, bands at 1 k-point): 22 s on 16 vCPUs (AMD EPYC).", "Our DFT code, r²SCAN single point with band energies (6 atoms, 243 k-points, bands at 4 k-points): 10 s on 4 vCPUs (AMD EPYC).", "Our DFT code, r²SCAN DFPT Γ-point phonons, permittivity and Born charges with their ground state (6 atoms, 135 k-points, further k-points of its own for the field's response): 13 s on 16 vCPUs (AMD EPYC).", "pydefect, finite-size charge corrections, 18 runs: 2 to 3 s each on 4 vCPUs, summing to 41 s.", "Its runs, timed or not, include those on the perfect crystal, and any on an element, but not those behind its hull of competing phases."]}}